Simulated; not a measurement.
{"formula": "CdCl2", "space_group": "R-3m", "property": "relaxed structure and ground state", "method": {"name": "PBEsol", "program": "dft", "in_general": "The crystal is relaxed with density functional theory in a plane-wave PAW code, using PBEsol, a GGA functional, with spin. DFT starts from a learned potential's guess (PET-MAD or PET-OMat) where that lies near the starting structure, and from the starting structure too where the guess goes far. A few collinear magnetic orders are tried wherever a moment survives, and the relaxation keeps the starting symmetry unless such an order lowers it. All this is at 0 K, for perfectly ordered crystals, without zero-point energy, spin–orbit coupling, a Hubbard U or long-range dispersion forces."}, "values": {"volume_Å3_per_atom": 26.33, "density_g_per_cm3": 3.85, "formation_energy_eV_per_atom": -1.153, "band_gap_eV": 3.62, "least_direct_gap_eV": 3.67, "magnetic_order": "none"}, "structure": {"cell": {"a": 3.82, "c": 18.748}, "sites": [["Cd", "3a", 0, 0, 0], ["Cl", "6c", 0, 0, 0.2573]], "relaxed_in": "PBEsol", "starting_structure": "a measured one from the Crystallography Open Database", "before_relaxation": {"space_group": "R-3m", "cell": {"a": 3.853, "c": 17.458}, "sites": [["Cd", "3a", 0, 0, 0], ["Cl", "6c", 0, 0, 0.25]]}}, "measured": ["Measured at an unlisted temperature: a = 3.853 Å and c = 17.458 Å (Zeitschrift für Kristallographie 74, 546, 1930; COD 1011332). Cells that old were often given in kX units, and so may be 0.2% too short. The relaxed volume is 5.6% larger. In the measured cell, the relaxed fractional coordinates put every atom within 0.13 Å of its measured place."], "notes_on_the_results": {"notes": ["Relaxed CdCl₂: space group R-3m, 3 atoms in the primitive cell, 26.33 Å³ per atom, 3.85 g/cm³", "Neighbours: Cd has 6 Cl at 2.63 Å [CdCl₆ octahedron, angles 87 to 93°]. Cl has 3 Cd at 2.63 Å. The shortest Cd–Cd distance is 3.82 Å.", "The strongest bonds, judged by their lengths, form layers, and the shortest contact between those is Cl–Cl at 4.05 Å.", "Formation energy: −1.153 eV per atom, from hcp Cd (space group P6_3/mmc) and Cl₂ molecules.", "Magnetism: no moments survive from a start with parallel spins.", "Band gap (PBEsol): 3.62 eV, indirect, from the zone-boundary point k = (0, 0, 1.5) to Γ. The least direct gap is 3.67 eV, at Γ. Here k is in the reciprocal axes of the conventional cell."]}, "run_times": {"this_calculation": ["PBEsol single point (3 atoms, 108 k-points, spin-polarised): 5 s on 4 vCPUs (AMD EPYC).", "PBEsol relaxation, 2 runs (3 atoms): 4 s (500 k-points, 2 steps) and 10 s (108 k-points, 9 steps) on 4 vCPUs (AMD EPYC).", "PBEsol single point with band energies, 2 runs (3 atoms, 108 k-points): 1 s (bands at 99 k-points) and 2 s (bands at 11 k-points) on 4 vCPUs (AMD EPYC).", "Together these used 88 vCPU-seconds."]}}